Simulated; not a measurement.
{"formula": "TiMnAl6", "space_group": "P4/mmm", "property": "magnetic moments under pressure", "method": {"name": "r²SCAN, from cells of slightly less and more volume with the shape and atoms relaxed, at 0 K", "program": "dft", "known_error": "In our tests of r²SCAN on three strongly magnetic metals, the net moment's fall with pressure was within 12% of the measured one in two of them, but three times too small in YFe₂, and in 29 crystals whose d ln m/d ln V was 1 or more, another meta-GGA found no magnetic order in half, and typically differed by a factor of two in the rest."}, "notes": ["The remaining notes are on the crystal's structure and ground state.", "r²SCAN can give a metal moments that are too large, or that the real one lacks, and can choose the wrong order."], "structure": {"cell": {"a": 3.811, "c": 8.181}, "sites": [["Ti", "1a", 0, 0, 0], ["Mn", "1d", 0.5, 0.5, 0.5], ["Al", "1b", 0, 0, 0.5], ["Al", "1c", 0.5, 0.5, 0], ["Al", "4i", 0, 0.5, 0.2574]], "relaxed_in": "r²SCAN", "starting_structure": "a guess, made by putting other elements into another crystal's structure, and relaxing or resizing it with learned potentials"}, "values": {"log_moment_slope_with_log_volume": 2.1, "hydrostatic_bulk_modulus_GPa": 109}, "ground_state": {"method": "r²SCAN", "program": "dft", "energy_above_hull_meV_per_atom": 0, "magnetic_order": "antiferromagnetic"}, "notes_on_the_results": {"notes": ["With 2% less and more volume (steps of 0.02 in ln V), and the shape and atoms relaxed, in the same magnetic order, the pressure changes by +2.27 and −2.08 GPa, which is a bulk modulus of 109 GPa. Each 1% of volume changes a by 0.34% and c by 0.32%.", "The integral of the spin density's size, which is 0.43 μB per atom, changes by −4.25% when squeezed and by +4.16% when stretched, so d ln m/d ln V is 2.10."]}, "run_times": {"this_property": ["r²SCAN relaxation in a fixed cell, 5 runs (16 atoms, 507 k-points, spin-polarised): from 21 s (2 steps) to 31 s (3 steps) on 16 vCPUs (AMD EPYC), summing to 2.1 min."]}}